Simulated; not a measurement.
{"formula": "AgNi2Se3", "space_group": "P-3m1", "property": "Bader charges", "method": {"name": "r²SCAN, with Bader's analysis of the density", "program": "our DFT code", "known_error": "In our tests on over 100 crystals, our DFT code's and VASP's mean charges of an element differed by 0.01 e in the median, and by about 0.3 e at most, in perchlorates, where our DFT code's match a calculation with all the electrons."}, "notes": ["Sites are numbered by element in the order of the structure's list, and are given only where an element's atoms differ by 0.05 e or more.", "A Bader charge is not an oxidation state: in a salt it's usually smaller, and in an alloy it also counts how the atoms share the space.", "Our own script averages the atoms' charges, and gives any maximum of the density on a bond between two like atoms of a non-metal or metalloid to those atoms.", "Electrons between the atoms, as in an electride, count as an atom's unless the density has a maximum there.", "The remaining notes are on the crystal's structure and ground state.", "r²SCAN puts Cu's and Ag's filled d levels too high, so such a compound's gap is typically 0.6 to 1.1 eV too narrow, and can close."], "values": {"mean_charges_e": {"Ag": 0.3, "Ni": 0.39, "Se": -0.36}, "charges_of_unlike_sites_e": {"Ni1": 0.51, "Ni2": 0.35}, "mean_basin_volumes_Å3": {"Ag": 19.9, "Ni": 11.3, "Se": 22.6}}, "structure": {"cell": {"a": 7.013, "c": 5.178}, "sites": [["Ag", "2d", "1/3", "2/3", 0.3479], ["Ni", "1a", 0, 0, 0], ["Ni", "3e", 0.5, 0, 0], ["Se", "6i", 0.1739, 0.8261, 0.7733]], "relaxed_in": "r²SCAN", "starting_structure": "a calculated one from the Alexandria database"}, "ground_state": {"method": "r²SCAN", "program": "our DFT code", "energy_above_hull_meV_per_atom": 27, "magnetic_order": "none"}, "run_times": {"this_property": ["Our DFT code, r²SCAN single point with Bader charges (12 atoms, 480 k-points): 63 s on 4 vCPUs (Intel Xeon)."]}}